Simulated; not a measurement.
{"formula": "NbPdS2", "space_group": "P6_3/mmc", "property": "Bader charges", "method": {"name": "r²SCAN, with Bader's analysis of the density", "program": "our DFT code", "known_error": "In our tests on over 100 crystals, our DFT code's and VASP's mean charges of an element differed by 0.01 e in the median, and by about 0.3 e at most, in perchlorates, where our DFT code's match a calculation with all the electrons."}, "notes": ["A Bader charge is not an oxidation state: in a salt it's usually smaller, and in an alloy it also counts how the atoms share the space.", "Our own script averages the atoms' charges, and gives any maximum of the density on a bond between two like atoms of a non-metal or metalloid to those atoms.", "Electrons between the atoms, as in an electride, count as an atom's unless the density has a maximum there."], "values": {"mean_charges_e": {"Pd": 0.18, "Nb": 1.56, "S": -0.87}, "mean_basin_volumes_Å3": {"Pd": 21.2, "Nb": 12.7, "S": 19.0}}, "structure": {"cell": {"a": 3.277, "c": 15.456}, "sites": [["Pd", "2a", 0, 0, 0], ["Nb", "2c", "1/3", "2/3", 0.25], ["S", "4e", 0, 0, 0.148]], "relaxed_in": "r²SCAN", "starting_structure": "a calculated one from the Alexandria database"}, "ground_state": {"method": "r²SCAN", "program": "our DFT code", "energy_above_hull_meV_per_atom": 50, "magnetic_order": "none"}, "run_times": {"this_property": ["Our DFT code, r²SCAN single point with Bader charges (8 atoms, 900 k-points): 21 s on 4 vCPUs (AMD EPYC)."]}}